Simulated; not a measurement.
{"formula": "La6RuIr2", "space_group": "P2_1/c", "property": "Bader charges", "method": {"name": "r²SCAN, with Bader's analysis of the density", "program": "our DFT code", "known_error": "In our tests on over 100 crystals, our DFT code's and VASP's mean charges of an element differed by 0.01 e in the median, and by about 0.3 e at most, in perchlorates, where our DFT code's match a calculation with all the electrons."}, "notes": ["Sites are numbered by element in the order of the structure's list, and are given only where an element's atoms differ by 0.05 e or more.", "A Bader charge is not an oxidation state: in a salt it's usually smaller, and in an alloy it also counts how the atoms share the space.", "Our own script averages the atoms' charges, and gives any maximum of the density on a bond between two like atoms of a non-metal or metalloid to those atoms.", "Electrons between the atoms, as in an electride, count as an atom's unless the density has a maximum there.", "The values leave out spin–orbit coupling."], "values": {"mean_charges_e": {"La": 0.99, "Ru": -1.75, "Ir": -2.1}, "charges_of_unlike_sites_e": {"La1": 0.95, "La2": 0.99, "La3": 1.04}, "mean_basin_volumes_Å3": {"La": 29.6, "Ru": 29.1, "Ir": 35.5}}, "structure": {"cell": {"a": 7.048, "b": 7.403, "c": 12.289, "beta": 120.03}, "sites": [["La", "4e", 0.0671, 0.0781, 0.2394], ["La", "4e", 0.2756, 0.6886, 0.0929], ["La", "4e", 0.3818, 0.1806, 0.0618], ["Ru", "2a", 0, 0, 0], ["Ir", "4e", 0.3269, 0.1004, 0.7863]], "relaxed_in": "r²SCAN", "starting_structure": "a calculated one from the Alexandria database"}, "ground_state": {"method": "r²SCAN", "program": "our DFT code", "energy_above_hull_meV_per_atom": 40, "magnetic_order": "none"}, "run_times": {"this_property": ["Our DFT code, r²SCAN single point with Bader charges (18 atoms, 168 k-points): 50 s on 16 vCPUs (Intel Xeon)."]}}